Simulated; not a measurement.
{"formula": "KMoH2Cl8", "space_group": "P-1", "property": "magnetic ordering temperature, exchange couplings and magnons", "method": {"name": "r²SCAN+U+rVV10 (U = 2.7 eV on Mo) fit to collinear orders' energies, with a classical Monte Carlo", "program": "The DFT code and UppASD 6.0.2", "known_error": "On oxides and fluorides with a U it was mostly too low, and came within a quarter of the measured ordering temperature for 7 of 9 in our first test but only 1 of 11 in a second, where it gave 0.1 to 2 times the measured one, and it was far too high for a ferromagnetic iodide."}, "notes": ["These values belong to the calculated collinear order, which may well not be the real one, and another order would have others.", "The couplings are from the energies of collinear orders, with the relaxed crystal held. 14 runs were made, in cells of up to 24 atoms. The k-meshes have 16 to 27 points.", "The model leaves out anisotropy, which can hold a collinear order against a small gain.", "The Curie–Weiss temperature is much rougher than an ordering temperature, and can have the wrong sign where couplings compete.", "A coupling's neighbours are the number of such pairs that an atom of its first site has, on average.", "With the same couplings, quantum spins S would have mean-field and Curie–Weiss temperatures (S + 1)/S times as large as these classical ones.", "With a U the couplings and magnons may still be too strong. Classical spins order too low, which can hide that in the temperature.", "The remaining notes are on the crystal's structure and ground state.", "r²SCAN+U+rVV10 can choose the wrong magnetic order, or give one to a crystal that really has none."], "caution": "Some of these results are doubtful; see the notes after them.", "values": {"curie_temperature_K": null, "mean_field_temperature_K": null, "curie_weiss_temperature_K": 0.72, "model_keeps_the_order": false, "magnon_bandwidth_meV": null, "mean_spins_with_what_they_induce_μB": {"Mo": 1.0}, "chief_couplings": [{"pair": "Mo–Mo", "distance_Å": 6.15, "neighbours": 2, "J_meV": 0.1}, {"pair": "Mo–Mo", "distance_Å": 6.84, "neighbours": 2, "J_meV": 0.04}, {"pair": "Mo–Mo", "distance_Å": 8.62, "neighbours": 2, "J_meV": -0.06}, {"pair": "Mo–Mo", "distance_Å": 9.32, "neighbours": 2, "J_meV": 0.01}]}, "structure": {"cell": {"a": 6.147, "b": 6.844, "c": 7.71, "alpha": 72.32, "beta": 83.74, "gamma": 88.23}, "sites": [["K", "1a", 0, 0, 0], ["Mo", "1g", 0, 0.5, 0.5], ["H", "2i", 0.3415, 0.2827, 0.1894], ["Cl", "2i", 0.195, 0.5702, 0.2011], ["Cl", "2i", 0.1632, 0.1733, 0.5856], ["Cl", "2i", 0.2829, 0.6341, 0.5966], ["Cl", "2i", 0.4116, 0.1129, 0.1581]], "relaxed_in": "r²SCAN+U+rVV10 (U = 2.7 eV on Mo)", "starting_structure": "a calculated one from the Alexandria database"}, "ground_state": {"method": "r²SCAN+U+rVV10", "program": "dft", "energy_above_hull_meV_per_atom": 31, "magnetic_order": "ferromagnetic", "kind_of_order_is_decided_in_this_method": false}, "notes_on_the_results": {"notes": ["They are fitted to E = −Σ J e·e over pairs of unit vectors, so a positive J favours parallel spins. There are 6 couplings, out to 9.3 Å, which take in those of longer bonds. Of the couplings, 2 are too small to tell from none, and taken as none. The fit misses the energies by 0.01 meV per spin, where those energies span 0.39 meV per spin. One of the orders lies 0.11 meV per spin below the calculated order.", "All of one atom's couplings add up to: Mo +0.19 meV.", "Cooled in UppASD, the model ends in another collinear order, 0.10 meV per spin below this order. That gain is 51.6% of the cooled state's energy. In that state the Mo–Mo pairs at 8.62 Å that are parallel in this order have a mean cosine of −1.00, and the Mo–Mo pairs at 9.32 Å that are parallel in this order have a mean cosine of −1.00.", "In a classical Monte Carlo (UppASD) the cooled state orders at 0.97 K, against 1.5 K in mean field. Since that state isn't the collinear order that was calculated, neither of its temperatures is given as a value.", "The remaining notes are on the crystal's structure and ground state.", "Started from a learned potential's guess instead, DFT relaxes the crystal into another form, with space group P-1 and 23.51 Å³ per atom, which is 15 meV per atom lower, and which the energy above the hull doesn't count.", "The magnetic order is undecided, since the lowest states are too close to rank with confidence.", "The gap depends on the order: in r²SCAN+U+rVV10 and on the same k-points, another state, with opposed spins and no net moment, has a gap that is 0.07 eV wider.", "The gap in r²SCAN+U+rVV10 may be too narrow, but a U on Mo or W can also open a gap in a crystal that is really a metal."]}, "run_times": {"this_property": ["r²SCAN+U+rVV10 single point, 14 runs (24 atoms, spin-polarised): from 11 s (18 k-points) to 27 s (3×3×3 k-mesh) on 16 vCPUs (Intel Xeon), summing to 4.2 min.", "UppASD, classical Heisenberg Monte Carlo temperature scan with the model's ground state (1 spin and 4 couplings per cell, supercells of some thousands of spins): 27 s on 16 vCPUs (Intel Xeon).", "Together these used 74 vCPU-minutes."]}}